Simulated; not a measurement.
{"formula": "BAsO4", "space_group": "I-4", "property": "point defect", "of": {"defect": "Mo on As's site"}, "method": {"name": "HSE06 supercell at one k-point, with the atoms held where r²SCAN left them after a search in PBEsol, and corrected for its size", "program": "VASP 6.6.1, with our DFT code for the band gap and the permittivities, and pydefect 0.10.1 for the correction"}, "notes": ["Charges from +1 to −3 were calculated, in a supercell of 78 atoms whose images lie 10.0 Å apart. There, at one mean-value k-point, away from Γ, VASP relaxed 22 defect structures with PBEsol, and then, with r²SCAN, the best at each charge that the defect held. A relaxation stops, often at its first step in the second functional, once it is predicted to gain under 4 meV more in the first or 8 meV in the second, and that gain is counted. One that runs out of steps may have up to 50 meV left. The size correction (after Kumagai and Oba) uses a static permittivity of 5.1 to 6.0 by axis.", "VASP then ran HSE06 on five of the defect's structures and on the perfect cell, with the atoms held. Those are the states that were stable in r²SCAN or might become so, with any other spin that lay lowest in PBEsol but that neither of the two could hold, and the hybrid hasn't tested any other charge. The valence-band top is the perfect cell's highest level, moved by r²SCAN's step from its k-point to the true top, and the gap of 6.9 eV is HSE06's by our DFT code.", "Where Mo has a partly filled d or f shell, its levels are less sure, since its structures and spins come from semilocal functionals, and a hybrid too can misplace such a shell.", "Each charge's spin was chosen at a k-point that splits degenerate levels, and in PBEsol unless another came close there, so a higher one may be the true one. Only the nearest neighbours are listed, so longer bonds may be left out.", "The remaining notes are on the crystal's structure and ground state.", "The gap in r²SCAN is typically 20 to 30% too narrow, by our tests."], "caution": "Some of these results are doubtful; see the notes after them.", "structure": {"cell": {"a": 4.486, "c": 6.813}, "sites": [["B", "2a", 0, 0, 0], ["As", "2c", 0, 0.5, 0.25], ["O", "8g", 0.1579, 0.2246, 0.1175]], "relaxed_in": "r²SCAN", "starting_structure": "a measured one from the Crystallography Open Database"}, "values": {"host_band_gap_eV": 6.86, "stable_charges": [1, 0, -1, -2], "transition_levels": [{"charges": "+1/0", "above_valence_band_eV": 3.71, "below_conduction_band_eV": 3.15}, {"charges": "0/-1", "above_valence_band_eV": 5.02, "below_conduction_band_eV": 1.84}, {"charges": "-1/-2", "above_valence_band_eV": 5.47, "below_conduction_band_eV": 1.39}]}, "ground_state": {"method": "r²SCAN", "program": "our DFT code", "energy_above_hull_meV_per_atom": 0, "magnetic_order": "none"}, "notes_on_the_results": {"notes": ["As the Fermi level rises through the gap, the defect's charge goes from +1 to 0, then −1, then −2. (+1/0) lies 3.71 eV above the valence-band top and 3.15 eV below the conduction-band bottom. (0/−1) lies 5.02 eV above the valence-band top and 1.84 eV below the conduction-band bottom. (−1/−2) lies 5.47 eV above the valence-band top and 1.39 eV below the conduction-band bottom.", "Counting from the valence-band top, the study from r²SCAN's energies, in the same gap, has (+1/0) at 3.90 eV; (0/−1) at 4.65 eV; (−1/−2) at 5.66 eV.", "At a charge of +1, it has 4 O at 1.76 Å, where As had 4 O at 1.69 Å. At a charge of 0, with one unpaired electron and 88% of the atoms' spin on one Mo, it has 4 O at 1.83 Å, where As had 4 O at 1.69 Å. At a charge of −1, it has 5 O at 1.80 to 1.90 Å, where As had 4 O at 1.69 Å, and one O atom has moved 1.1 Å towards the defect's site. At a charge of −2, with one unpaired electron and 88% of the atoms' spin on one Mo, it has 5 O at 1.83 to 1.93 Å, where As had 4 O at 1.69 Å, and 2 O atoms have moved 0.9 to 1.1 Å off their sites.", "In the study in r²SCAN, the last electron at a charge of −2 is bound hardly more deeply, if at all, than one that traps itself in the perfect crystal, which gains 1.21 eV with its self-interaction avoided. So it may belong or pass to the host, and that charge may not be stable. HSE06 often makes so wide a gap too narrow, by a few tenths of an eV or, in the widest, by over 2 eV, so levels may lie further from one edge or both than is given, and one just inside the true gap may be missed.", "The remaining notes are on the crystal's structure and ground state.", "An estimate puts this formula's other structure higher. It rests on a stored DFT result in our DFT code's r²SCAN+rVV10, shifted by a fit to the scale of our DFT code's r²SCAN. Only the shift depends on a structure that a learned potential relaxed."], "on_the_method": {"known_error": "Twenty donors' levels were 0.13 eV from measured ones on average, but the eight deeper than 0.1 eV were 0.3 off and the worst 1.2."}}, "run_times": {"this_property": ["Our DFT code, r²SCAN single point (6 atoms, 5×5×5 k-mesh): 4 s on 4 vCPUs (Intel Xeon 6975P-C).", "Our DFT code, HSE06 single point with band energies (6 atoms, 75 k-points, bands at 2 k-points): 12 s on 16 vCPUs (Intel Xeon).", "Our DFT code, r²SCAN single point with band energies (6 atoms, 7×7×7 k-mesh, bands at 4 k-points): 6 s on 4 vCPUs (Intel Xeon).", "Our DFT code, r²SCAN DFPT Γ-point phonons, permittivity and Born charges with their ground state (6 atoms, 5×5×5 k-mesh, further k-points of its own for the field's response): 17 s on 4 vCPUs (AMD EPYC).", "pydefect, finite-size charge corrections, 28 runs: 2 to 3 s each on 4 vCPUs, summing to 66 s.", "Its runs, timed or not, include those on the perfect crystal, and the semilocal search for the defect's structures."]}}